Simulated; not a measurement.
{"formula": "Mg4IrPdIn2", "space_group": "P-6m2", "property": "electric field gradients and quadrupole couplings", "method": {"name": "r²SCAN", "program": "our DFT code", "known_error": "These runs use's own PAW data, which differ from the ground state's."}, "notes": ["The gradients are for atoms at rest. Vzz is the tensor's principal value of largest size. A coupling is the size of eQVzz/h, for the isotope's tabulated quadrupole moment Q (Stone, IAEA, INDC(NDS)-0833, 2021). A site's number counts its element's sites in the structure's order.", "Spin–orbit coupling is left out, which can move the gradients at and beside Ir and In. In our tests it moved some heavy elements' by next to nothing, and Bi's in Bi₂Se₃ by over half."], "values": {"sites": {"Mg1": {"Vzz_1e21_V_per_m2": -1.46, "asymmetry": 0.0, "isotope": "25Mg", "quadrupole_coupling_size_MHz": 7.02, "highest_NQR_line_MHz": 2.1}, "Mg2": {"Vzz_1e21_V_per_m2": -0.42, "asymmetry": 0.0, "isotope": "25Mg", "quadrupole_coupling_size_MHz": 2.02, "highest_NQR_line_MHz": 0.606}, "Ir": {"Vzz_1e21_V_per_m2": -2.3, "asymmetry": 0.0, "Vzz_axis": "along c (towards a neighbouring Mg)", "isotope": "191Ir", "quadrupole_coupling_size_MHz": 45.4, "highest_NQR_line_MHz": 22.7}, "Pd": {"Vzz_1e21_V_per_m2": 1.77, "asymmetry": 0.0, "isotope": "105Pd", "quadrupole_coupling_size_MHz": 28.3, "highest_NQR_line_MHz": 8.48}, "In1": {"Vzz_1e21_V_per_m2": 28.9, "asymmetry": 0.0, "isotope": "115In", "quadrupole_coupling_size_MHz": 539, "highest_NQR_line_MHz": 89.9}, "In2": {"Vzz_1e21_V_per_m2": 25.0, "asymmetry": 0.0, "isotope": "115In", "quadrupole_coupling_size_MHz": 466, "highest_NQR_line_MHz": 77.7}}}, "structure": {"cell": {"a": 4.628, "c": 8.423}, "sites": [["Mg", "2g", 0, 0, 0.3227], ["Mg", "2h", "1/3", "2/3", 0.1678], ["Ir", "1a", 0, 0, 0], ["Pd", "1d", "1/3", "2/3", 0.5], ["In", "1e", "2/3", "1/3", 0], ["In", "1f", "2/3", "1/3", 0.5]], "relaxed_in": "r²SCAN", "starting_structure": "a calculated one from the Open Quantum Materials Database"}, "ground_state": {"method": "r²SCAN", "program": "our DFT code", "energy_above_hull_meV_per_atom": 3, "magnetic_order": "none"}, "notes_on_the_results": {"notes": ["By Löwdin's projections in our DFT code, Ir's d orbitals hold 8.57 electrons, and dxy + dx²−y² − (dxz + dyz)/2 − dz² is −0.13, with z along the axis of Vzz. These counts move charge from anions to cations, so they compare only between sites with like neighbours, and to about 0.03 electron. A positive imbalance makes Vzz more positive, but uneven p orbitals, which aren't counted, often outweigh it.", "The gradient at Pd is what is left of large parts that cancel. In our repeats of gradients over 0.3 × 10²¹ V/m² that passed our other checks, our DFT code's and VASP's sizes differed by over a quarter at 3 of 36 sites of Pd.", "The gradient at Ir is less sure than the known error says.", "At Mg1, Mg2, Pd, In1 and In2, a coarser mesh of k-points may change the gradient by up to a quarter, or by 0.04 × 10²¹ V/m² where it is small."]}, "run_times": {"this_property": ["Our DFT code, r²SCAN single point with electric field gradients (8 atoms, 3,000 k-points): 2.0 min on 4 vCPUs (Intel Xeon).", "Our DFT code, r²SCAN single point with electric field gradients on a coarser k-mesh as a check (8 atoms, 1,568 k-points): 31 s on 4 vCPUs (Intel Xeon).", "Our DFT code, r²SCAN single point (8 atoms, 726 k-points): 16 s on 4 vCPUs (AMD EPYC).", "Together these used 11 vCPU-minutes."]}}